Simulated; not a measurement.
{"formula": "La2Zn3Ga", "space_group": "Fmmm", "property": "plasma frequency and Fermi velocity", "method": {"name": "r²SCAN", "program": "The DFT code and BoltzTraP2 26.3.1", "known_error": "In our tests on 28 metals, its plasma frequencies missed the measured ones by 13% in the median and were mostly too high, most of all in the magnets Fe and FeSn, at 1.7 and 2.6 times the measured."}, "notes": ["BoltzTraP2 interpolated the bands from 2293 irreducible k-points. The sums over the Fermi surface are at 300 K, without spin–orbit coupling. The plasma frequency is Drude's, unscreened. All electrons are taken to have one mean free path λ, which isn't calculated. Correlations that make electrons heavier are left out."], "structure": {"cell": {"a": 7.874, "b": 9.067, "c": 15.649}, "sites": [["La", "8f", 0.25, 0.25, 0.25], ["La", "8g", 0.2372, 0, 0], ["Zn", "8i", 0, 0, 0.1682], ["Zn", "16m", 0, 0.245, 0.4171], ["Ga", "8i", 0, 0, 0.3357]], "relaxed_in": "r²SCAN", "starting_structure": "a calculated one from the Alexandria database"}, "values": {"plasma_frequency_eV": 2.59, "rms_fermi_velocity_1e5_m_per_s": 3.01, "resistivity_times_mean_free_path_1e-16_ohm_m2": 24.9, "lowest_plasma_frequency_eV": 2.32, "highest_plasma_frequency_eV": 2.73, "resistivity_times_mean_free_path_along_best_axis_1e-16_ohm_m2": 23.2, "resistivity_times_mean_free_path_along_worst_axis_1e-16_ohm_m2": 26.8}, "ground_state": {"method": "r²SCAN", "program": "dft", "energy_above_hull_meV_per_atom": 26, "magnetic_order": "none"}, "notes_on_the_results": {"notes": ["The plasma frequency is 2.73 eV along b, 2.70 along c and 2.32 along a, with a root mean square of 2.59. On their own k-mesh, these sums have 0.66 states per eV and atom at the Fermi level.", "The resistivity times λ is 23.2 × 10⁻¹⁶ Ω m² along b, 24.8 along a and 26.8 along c, with a harmonic mean of 24.9."]}, "run_times": {"this_property": ["r²SCAN single point with band energies, 10 runs (12 atoms, 189 k-points): from 13 s (bands at 56 k-points) to 60 s (bands at 1,147 k-points) on 16 vCPUs (AMD EPYC), summing to 6.1 min.", "BoltzTraP2, band interpolation and Boltzmann transport, 5 runs (12 atoms, 9 bands): from 4 s (56 irreducible k-points) to 41 s (2,293 irreducible k-points) on 4 vCPUs (AMD EPYC), summing to 62 s.", "Together these used 1.7 vCPU-hours."]}}